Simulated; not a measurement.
{"formula": "BaNi5Ge2", "space_group": "Immm", "property": "electric field gradients and quadrupole couplings", "method": {"name": "r²SCAN", "program": "our DFT code", "known_error": "In our tests on 74 crystals, 83 quadrupole couplings of various elements lay typically 10% from the measured ones, and within 25% four times in five, though small ones can be far off."}, "notes": ["The gradients are for atoms at rest. Vzz is the tensor's principal value of largest size. A coupling is the size of eQVzz/h, for the isotope's tabulated quadrupole moment Q (Stone, IAEA, INDC(NDS)-0833, 2021). A site's number counts its element's sites in the structure's order."], "caution": "Some of these results are doubtful; see the notes after them.", "structure": {"cell": {"a": 3.773, "b": 6.707, "c": 9.765}, "sites": [["Ba", "2a", 0, 0, 0], ["Ni", "2d", 0.5, 0, 0.5], ["Ni", "8l", 0, 0.1825, 0.3438], ["Ge", "4j", 0.5, 0, 0.2648]], "relaxed_in": "r²SCAN", "starting_structure": "a guess, made by putting other elements into a known structure and scaling its cell"}, "values": {"sites": {"Ba": {"Vzz_1e21_V_per_m2": -9.18, "asymmetry": 0.35, "Vzz_axis": "along c", "isotope": "137Ba", "quadrupole_coupling_size_MHz": 52.4, "highest_NQR_line_MHz": 26.7}, "Ni1": {"Vzz_1e21_V_per_m2": 0.45, "asymmetry": 0.3, "isotope": "61Ni", "quadrupole_coupling_size_MHz": 1.75, "highest_NQR_line_MHz": 0.888}, "Ni2": {"Vzz_1e21_V_per_m2": 0.81, "asymmetry": 0.28, "isotope": "61Ni", "quadrupole_coupling_size_MHz": 3.19, "highest_NQR_line_MHz": 1.61}, "Ge": {"Vzz_1e21_V_per_m2": 3.81, "asymmetry": 0.47, "isotope": "73Ge", "quadrupole_coupling_size_MHz": 18.0, "highest_NQR_line_MHz": 2.95}}}, "ground_state": {"method": "r²SCAN", "program": "our DFT code", "energy_above_hull_meV_per_atom": 161, "magnetic_order": "none"}, "notes_on_the_results": {"notes": ["The gradient at Ni1 and Ni2 is less sure than the known error says. In our repeats of gradients over 0.3 × 10²¹ V/m² that passed our other checks, our DFT code's and VASP's sizes differed by over a quarter at 17 of 48 sites of Ni and 12 of 44 of Ir, against 4% of all others.", "At Ni1, Ni2 and Ge, a coarser mesh of k-points may change the gradient by up to a quarter, or by 0.04 × 10²¹ V/m² where it is small."]}, "run_times": {"this_property": ["Our DFT code, r²SCAN single point with electric field gradients, 2 runs (8 atoms): 18 s (1,728 k-points) and 39 s (3,600 k-points) on 16 vCPUs (AMD EPYC)."]}}